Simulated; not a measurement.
{"formula": "KTlZrTe3", "space_group": "P2_1/m", "property": "refractive index and optical absorption", "method": {"name": "r²SCAN+rVV10 by independent particles, moved to HSE06's gap, without excitons, local fields, phonons or spin–orbit coupling", "program": "dft", "known_error": "In our tests on 54 crystals with direct gaps over 1.2 eV, it missed the refractive index measured below the gap by 3% on average, while Abbe numbers were about a quarter too high, and absorption near the edge was often only half the measured."}, "notes": ["If p, d or f levels of Tl and Te form a band edge, spin–orbit coupling mixes them, which can brighten a weak or forbidden transition, though not one that parity forbids.", "Coordinates of k are in the reciprocal axes of the conventional cell."], "caution": "Some of these results are doubtful; see the notes after them.", "structure": {"cell": {"a": 8.459, "b": 4.23, "c": 11.377, "beta": 95.36}, "sites": [["K", "2e", 0.2479, 0.25, 0.482], ["Tl", "2e", 0.936, 0.25, 0.8554], ["Zr", "2e", 0.5946, 0.25, 0.1706], ["Te", "2e", 0.3069, 0.25, 0.9871], ["Te", "2e", 0.5631, 0.25, 0.7051], ["Te", "2e", 0.8872, 0.25, 0.3063]], "relaxed_in": "r²SCAN+rVV10", "starting_structure": "a calculated one from the Open Quantum Materials Database"}, "values": {"refractive_index_at_long_wavelengths": 3.32, "electronic_permittivity": 11.0, "refractive_index_at_589_nm": 3.14, "refractive_index_at_589_nm_by_polarisation": {"along b": 2.75, "at 29° from a": 3.24, "at 34° from c": 3.49}, "birefringence_at_long_wavelengths": 0.596, "birefringence_at_589_nm": 0.738, "abbe_number": null, "onset_of_direct_absorption_at_1_per_μm_eV": 0.91, "onset_above_band_gap_eV": 0.26, "onset_of_direct_absorption_at_10_per_μm_eV": 1.29, "direct_absorption_at_589_nm_per_μm": 25, "efficiency_of_an_ideal_solar_cell_0.5_μm_thick_by_direct_absorption_percent": 17.8}, "ground_state": {"method": "r²SCAN+rVV10", "program": "dft", "energy_above_hull_meV_per_atom": 0, "magnetic_order": "none"}, "notes_on_the_results": {"notes": ["Every transition is moved up by 0.23 eV, which makes the least direct gap 0.91 eV, as in HSE06. The band gap in HSE06 is 0.65 eV, and without phonons nothing is absorbed between the two.", "The transition across r²SCAN+rVV10's least direct gap, at the zone-boundary point k = (0.5, 0, 0), is weak: its Kane energy 2|p|²/m is 0.08 eV, as a mean over polarisations. The first transition at that point whose mean Kane energy is 1 eV or more lies 0.35 eV higher.", "The polarisations' onsets lie close together: their spread, from where one reaches 1 per μm to where all do, is 0.03 eV.", "Up to 8 eV, the mean ε₂, smoothed by 0.1 eV, has peaks of 9.4 at 2.0 eV, 10 at 2.4 eV and 13 at 4.4 eV.", "Light of 589 nm lies above the direct gap, so the index there is the real part of a complex one, which we haven't tested and which can change fast with the wavelength. The mean index doesn't rise from 656 nm to 486, where it is 4.01 and 3.01, so it has no Abbe number.", "Sunlight (AM1.5G) offers 61.1 mA/cm² above the band gap of 0.65 eV, of which a film 500 nm thick on a mirror, with no reflection at its front, absorbs 51.8 by direct transitions. With only the radiative loss of a perfect absorber with that gap, a film's efficiency would be 17.8%.", "Spin–orbit coupling, which is left out, narrows the least direct gap by 0.09 eV, and may move the onsets by as much.", "The onsets share the error of HSE06's gap. In our tests on 27 semiconductors to which it gave under 1 eV, HSE06 missed the measured gap by 0.2 eV on average.", "The remaining notes are on the crystal's structure and ground state.", "In r²SCAN+rVV10, a gap as narrow as this crystal's is often half the real one, or less."]}, "run_times": {"this_property": ["HSE06 single point with band energies (12 atoms, 48 k-points, bands at 8 k-points): 34 s on 32 vCPUs (Intel Xeon).", "r²SCAN+rVV10 single point with independent-particle optics (12 atoms, 84 k-points, 42-point k-mesh for the optics, 162 bands, k·p interpolation between the k-points): 24 s on 16 vCPUs (AMD EPYC).", "r²SCAN+rVV10 single point with independent-particle optics (12 atoms, 84 k-points, 1 k-point for the optics, 31 empty bands): 20 s on 16 vCPUs (Intel Xeon).", "Together these used 30 vCPU-minutes."]}}